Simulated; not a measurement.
{"formula": "Cs2Ag2USe4", "space_group": "C2/m", "property": "magnetic ground state among collinear orders", "method": {"name": "r²SCAN+rVV10", "program": "dft", "known_error": "On compounds of Ce, Yb and the actinides in our tests, it told rightly whether a magnet has a net moment or is an antiferromagnet in 29 of 41, and gave moments to 30 of 43 that have no magnetic order. Its competing phases and elements may have used any of our builds. Put on one zero, their energies agreed within 0.13 meV per atom in nine of ten, but about one magnetic run in fifty ended in another state."}, "notes": ["The moments are spins alone, and a site's is that within a sphere whose radius is about 0.4 of its atom's shortest bond.", "A label such as Se1 counts that element's sites, in the structure's order.", "A partly filled 5f shell has several states in r²SCAN, and a calculation can end in one that is up to 0.1 eV per atom above the lowest, with another gap and another ranking of the magnetic orders.", "The moments on uranium are the spins alone, without the orbital moment, which opposes the spin and is usually as large or larger. The real moments on uranium, and their order, may be quite different, or they may vanish.", "r²SCAN puts the filled 5f levels of uranium too high and the empty ones too low, so the real gap may be much wider than r²SCAN's."], "caution": "Some of these results are doubtful; see the notes after them.", "values": {"magnetic_order": "antiferromagnetic", "kind_of_order_is_decided_in_this_method": true, "net_moment_μB_per_formula_unit": 0.0, "site_moments_μB": {"U": [2.04, -2.04], "Se1": [0.04, -0.04], "Se2": [0.04, -0.04]}, "list_of_orders": [{"order": "spins opposed in half of the U–U pairs at 4.30 Å, 3/4 at 8.07 Å and all at 8.41 Å", "energy_meV_per_magnetic_atom": -44}, {"order": "spins opposed in none of the U–U pairs at 4.30 Å, all at 8.07 Å and half at 8.41 Å", "energy_meV_per_magnetic_atom": -1.1}, {"order": "the ground state's order (spins opposed in none of the U–U pairs at 4.30 Å, all at 8.07 Å and all at 8.41 Å)", "energy_meV_per_magnetic_atom": -1.1}, {"order": "spins opposed in none of the U–U pairs at 4.30 Å, all at 8.07 Å and none at 8.41 Å", "energy_meV_per_magnetic_atom": -1.1}, {"order": "parallel spins", "energy_meV_per_magnetic_atom": 0}, {"order": "spins opposed in all of the U–U pairs at 4.30 Å, half at 8.07 Å and none at 8.41 Å", "energy_meV_per_magnetic_atom": 9.3}]}, "structure": {"cell": {"a": 15.557, "b": 4.296, "c": 8.415, "beta": 108.69}, "sites": [["Cs", "4i", 0.1355, 0, 0.5682], ["Ag", "4i", 0.3185, 0, 0.0188], ["U", "2a", 0, 0, 0], ["Se", "4i", 0.1889, 0, 0.1788], ["Se", "4i", 0.4873, 0, 0.2239]], "relaxed_in": "r²SCAN+rVV10", "starting_structure": "a calculated one from the Alexandria database"}, "ground_state": {"method": "r²SCAN+rVV10", "program": "dft", "energy_above_hull_meV_per_atom": 0}, "notes_on_the_results": {"notes": ["By their coarse meshes of k-points, the list's energies can be several meV off.", "Spins are parallel out to 4.30 Å, and opposed in all of the U–U pairs at 8.07 Å and in all at 8.41 Å.", "This is the lowest state found from ten collinear starts. The list's distances and energies, per U, are from rougher runs with fewer k-points, on the structure relaxed from parallel spins. With the full k-points, and relaxed only where that promised a gain, this state lies 1.2 meV per U below parallel spins. Relaxing this order promised next to no gain, so its structure is the one to which the parallel start relaxed. The order that is lowest in the list ends 5.4 meV per U above this one. The list leaves out further states, from −0.8 up.", "The list's differences are far larger than the final runs', so its states probably have other fillings of the orbitals, and those differences aren't couplings of the spins.", "Its bands and formation energy have no values with spin–orbit coupling, since the further runs for that didn't find the crystal's gap again, even without the coupling.", "The sizes of their spin moments in μB with the coupling, and in brackets without it, are: U 1.88 (2.06)."]}}